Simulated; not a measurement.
{"formula": "RbTiO(PO4)", "space_group": "Pna2_1", "property": "point defect", "of": {"defect": "Ti vacancy", "site": ["Ti", "4a", 0.1287, 0.4986, 0.5675]}, "method": {"name": "r²SCAN supercell at one k-point, searched from several starting structures in PBEsol, corrected for its size, and set against HSE06's band edges", "program": "VASP 6.6.1, with our DFT code for the band edges and the permittivity, and pydefect 0.10.1 for the correction"}, "notes": ["Each charge's spin was chosen at a k-point that splits degenerate levels, and in PBEsol unless another came close there, so a higher one may be the true one. Only the nearest neighbours are listed, so longer bonds may be left out.", "The remaining notes are on the crystal's structure and ground state.", "In a wide-gap oxide of Ti, V, Nb, Ta, Mo or W, the gap in r²SCAN is typically 0 to 15% below the measured edge of absorption, by our tests."], "caution": "Some of these results are doubtful; see the notes after them.", "values": {"stable_charges": null, "transition_levels": null, "formation_energy_with_fermi_level_at_valence_band_top_eV": null, "formation_energy_with_fermi_level_in_mid_gap_eV": null}, "structure": {"cell": {"a": 12.981, "b": 6.525, "c": 10.551}, "sites": [["Rb", "4a", 0.1064, 0.1912, 0], ["Rb", "4a", 0.1165, 0.7828, 0.2487], ["Ti", "4a", 0.1287, 0.4986, 0.5675], ["Ti", "4a", 0.2466, 0.7622, 0.817], ["P", "4a", 0.0004, 0.3351, 0.3123], ["P", "4a", 0.1799, 0.0029, 0.5602], ["O", "4a", 0.0138, 0.4804, 0.4244], ["O", "4a", 0.0139, 0.5388, 0.6894], ["O", "4a", 0.095, 0.8035, 0.8337], ["O", "4a", 0.0978, 0.203, 0.292], ["O", "4a", 0.1133, 0.1922, 0.5887], ["O", "4a", 0.1141, 0.8136, 0.5301], ["O", "4a", 0.2208, 0.4589, 0.4306], ["O", "4a", 0.2227, 0.5511, 0.6837], ["O", "4a", 0.249, 0.4596, 0.1742], ["O", "4a", 0.2488, 0.5438, 0.9449]], "relaxed_in": "r²SCAN", "starting_structure": "a measured one from the Crystallography Open Database"}, "ground_state": {"method": "r²SCAN", "program": "our DFT code", "energy_above_hull_meV_per_atom": 0, "magnetic_order": "none"}, "notes_on_the_results": {"notes": ["Charges from +4 to −4 were calculated, in a supercell of 128 atoms whose images lie 12.4 Å apart. There, at one mean-value k-point, away from Γ, VASP relaxed 87 defect structures with PBEsol, and then, with r²SCAN, the best at each charge that the defect held. A relaxation stops, often at its first step in the second functional, once it is predicted to gain under 4 meV more in the first or 8 meV in the second, and that gain is counted. One that runs out of steps may have up to 50 meV left. The size correction (after Kumagai and Oba) uses a static permittivity of 13 to 28 by axis. Of two sites it is on the one that is lowest at a charge of −4, by 0.25 eV in PBEsol. Its other charges were started only there, and on another site its levels may differ.", "The band edges are HSE06's, by our DFT code, 4.8 eV apart. Aligned by the mean electrostatic potential, HSE06's valence-band top lies 0.77 eV below r²SCAN's, and its conduction-band bottom 0.50 eV above r²SCAN's, whose gap is 3.52 eV with the supercell's settings. Unless it is said below, a deep level stays put while those edges move, so its depth changes by that edge's shift.", "The defect's levels aren't settled, since at a charge of +2 a run didn't finish or didn't settle.", "The study goes on without counting those runs of the defect, so none of the numbers below is settled. As the Fermi level rises through the gap, the defect's charge goes from +4 to +3, then +2, then +1, then 0, then −2, then −4. (+4/+3) lies 0.53 eV above the valence-band top and 4.26 eV below the conduction-band bottom. (+3/+2) lies 1.04 eV above the valence-band top and 3.75 eV below the conduction-band bottom. (+2/+1) lies 1.08 eV above the valence-band top and 3.71 eV below the conduction-band bottom. (+1/0) lies 1.96 eV above the valence-band top and 2.83 eV below the conduction-band bottom. (0/−2) lies 2.29 eV above the valence-band top and 2.50 eV below the conduction-band bottom. It takes more than one electron at once, but there the charge −1 lies 0.02 eV higher, so near that a negative U isn't shown. (−2/−4) lies 3.05 eV above the valence-band top and 1.74 eV below the conduction-band bottom. It takes more than one electron at once (negative U), and there the charge −3 lies 0.22 eV higher with its hole self-trapped (and its self-interaction taken out).", "At a charge of −4, its 6 nearest O (at first 1.76 to 2.13 Å away) move by 0.2 to 0.5 Å outwards. At a charge of −2, one O atom nearby moves 1.2 Å, and then has 1 O at 1.48 Å, while 3 other O atoms move 0.6 to 0.7 Å. At a charge of 0, one O atom nearby moves 2.6 Å, into the empty site, and then has 2 O at 1.41 to 1.49 Å. At a charge of +1, with one unpaired electron and 81% of the atoms' spin on two O, one O atom nearby moves 2.5 Å, into the empty site, and then has 2 O at 1.28 to 1.53 Å. At a charge of +2, with two unpaired electrons and 85% of the atoms' spin on four O, its 6 nearest O (at first 1.76 to 2.13 Å away) move by up to 0.5 Å outwards and 0.3 Å inwards, and 4 atoms have between them formed 2 O–O bonds of 1.33 Å.", "Formation energy, not settled: 5.68 eV with the Fermi level in mid-gap (1.27 eV at the valence-band top and −2.58 eV at the conduction-band bottom), under the conditions of growth that favour the defect most, with a chemical potential, counted from the element at 0 K, of −8.33 eV for Ti, in equilibrium with O₂ gas at 1000 K and 1 bar and solid RbPO₃ from the Materials Project. Under the conditions that favour it least, it costs 5.73 eV more. Where the energy is below zero, the defect would form until it had moved the Fermi level.", "At a charge of 0 the defect can capture an electron from the conduction-band bottom, which frees 2.47 eV. Its luminescence isn't settled, since its levels aren't, so these numbers are only for information. The atoms then rearrange, by 15.0 amu^½ Å in mass-weighted distance, and give 2.20 eV to phonons, so the emission peaks at 0.28 eV. Of that relaxation, 0.20 eV is the correction for the cell's size, mostly for the ions' polarisation beyond it. The motion and its forces are only those within the cell. An atom moves by 1.5 Å or more, so that distance is too long if a like site lies nearer. By the forces that set off that motion, the phonons' mean energy is 20 meV, and so the Huang–Rhys factor is 111. That makes the band 0.49 eV wide at half its height in the cold, and 0.81 eV at 300 K. The two states' parabolas cross 0.01 eV up, which is the classical barrier to capture without light. Any error in HSE06's gap passes into these energies. This capture is at the level (0/−1), 2.31 eV above the valence-band top and 2.47 eV below the conduction-band bottom. That isn't among the levels above, since the state at a charge of −1 misses being stable by 0.02 eV where it comes nearest. In that state, with one unpaired electron and 88% of the atoms' spin on two O, its 6 nearest O (at first 1.76 to 2.13 Å away) move by up to 0.5 Å outwards and 0.2 Å inwards, and two O have formed a bond of 1.34 Å.", "At a charge of +2 and −2 at least one starting structure didn't settle, or rearranged the whole cell, and is left out. At a charge of −2 or above, the vacancy's holes can bond the anions around it in many ways. So further starting structures brought those anions together, or moved one towards the empty site. The most promising new structures, if any, were also relaxed in r²SCAN, and count where it finds them clearly lower. A still lower one isn't ruled out."], "on_the_method": {"known_error": "This sort of defect wasn't checked systematically, but donors' levels deeper than 0.1 eV were 0.4 eV from measured ones on average, and anion vacancies' 0.6 eV; formation energies were 0.5 eV off for Schottky and Frenkel pairs, nearly all in halides, and a like calculation of neutral oxygen vacancies was 0.8 eV off."}}, "run_times": {"this_property": ["Our DFT code, r²SCAN single point (64 atoms, 12 k-points): 22 s on 4 vCPUs (AMD EPYC).", "Our DFT code, HSE06 single point (64 atoms, 8 k-points): 4.4 min on 32 vCPUs (Intel Xeon).", "Our DFT code, r²SCAN single point with band energies (64 atoms, 45 k-points, bands at 4 k-points): 23 s on 16 vCPUs (AMD EPYC).", "Our DFT code, r²SCAN DFPT Γ-point phonons, permittivity and Born charges with their ground state (64 atoms, 12 k-points, further k-points of its own for the field's response): 13 min on 16 vCPUs (Intel Xeon).", "pydefect, finite-size charge corrections, 95 runs: 2 to 9 s each on 4 vCPUs, summing to 4.6 min.", "Its runs, timed or not, include those on the perfect crystal, and any on an element, but not those behind its hull of competing phases."]}}